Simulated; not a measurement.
{"formula": "Na2PuZrTe4", "space_group": "P2/m", "property": "plasma frequency and Fermi velocity", "method": {"name": "r²SCAN+rVV10", "program": "The DFT code and BoltzTraP2 26.3.1", "known_error": "In our tests on 28 metals, its plasma frequencies missed the measured ones by 13% in the median and were mostly too high, most of all in the magnets Fe and FeSn, at 1.7 and 2.6 times the measured."}, "notes": ["BoltzTraP2 interpolated the bands from 6864 irreducible k-points. The sums over the Fermi surface are at 300 K, without spin–orbit coupling. The plasma frequency is Drude's, unscreened. All electrons are taken to have one mean free path λ, which isn't calculated. Correlations that make electrons heavier are left out.", "In reality an actinide's 5f bands are much changed by spin–orbit coupling and by correlation, which are left out, so these figures are only a rough guide wherever those bands reach the Fermi level.", "These are the figures of the magnetic order that is given, and can change much with that order.", "The remaining notes are on the crystal's structure and ground state.", "A partly filled 5f shell has several states in r²SCAN, and a calculation can end in one that is up to 0.1 eV per atom above the lowest, with another gap and another ranking of the magnetic orders. In our tests, r²SCAN's volumes for metals with moments on plutonium ran from 6% too small to 10% too large.", "The ground state's moments on plutonium are the spins alone, without the orbital moments that spin–orbit coupling brings. The real moments on plutonium, and their order, may be quite different, and in many such metals they vanish.", "DFT can miss strong correlation in the 5f bands of plutonium, so the real states at the Fermi level may be quite different.", "r²SCAN+rVV10 can give a metal moments that are too large, or that the real one lacks, and can choose the wrong order."], "caution": "Some of these results are doubtful; see the notes after them.", "values": {"plasma_frequency_eV": 1.39, "rms_fermi_velocity_1e5_m_per_s": 2.17, "resistivity_times_mean_free_path_1e-16_ohm_m2": 60.2, "lowest_plasma_frequency_eV": 0.11, "highest_plasma_frequency_eV": 1.74, "resistivity_times_mean_free_path_along_best_axis_1e-16_ohm_m2": 37.1, "resistivity_times_mean_free_path_along_worst_axis_1e-16_ohm_m2": null}, "structure": {"cell": {"a": 7.452, "b": 4.29, "c": 7.918, "beta": 108.01}, "sites": [["Na", "1a", 0, 0, 0], ["Na", "1e", 0.5, 0.5, 0], ["Pu", "1f", 0, 0.5, 0.5], ["Zr", "1g", 0.5, 0, 0.5], ["Te", "2m", 0.2615, 0, 0.7389], ["Te", "2n", 0.2712, 0.5, 0.2704]], "relaxed_in": "r²SCAN+rVV10", "starting_structure": "a calculated one from the Alexandria database"}, "ground_state": {"method": "r²SCAN+rVV10", "program": "dft", "energy_above_hull_meV_per_atom": 19, "magnetic_order": "antiferromagnetic", "kind_of_order_is_decided_in_this_method": false}, "notes_on_the_results": {"notes": ["The plasma frequency is 1.74 eV along a, 1.66 along b and 0.11 normal to the ab plane, with a root mean square of 1.39. On their own k-mesh, these sums have 0.47 states per eV and atom at the Fermi level.", "The resistivity times λ is 37.1 × 10⁻¹⁶ Ω m² along a, 43.9 along b and 8200 normal to the ab plane, with a harmonic mean of 60.2. A product of over 999 isn't given as a value, since it is only rough, and the k-mesh's noise can make it far too low.", "A plasma frequency under 0.2 eV may be mostly the k-mesh's noise.", "The remaining notes are on the crystal's structure and ground state.", "The magnetic order is undecided, since the lowest states are too close to rank with confidence."]}, "run_times": {"this_property": ["r²SCAN+rVV10 single point with band energies, 27 runs (16 atoms, 240 k-points, spin-polarised): from 6.0 min to 12 min (both of those: bands at 572 k-points) on 16 vCPUs, summing to 3.9 h.", "BoltzTraP2, band interpolation and Boltzmann transport, 5 runs (16 atoms, 14 bands): from 2 s (52 irreducible k-points) to 35 s (2,494 irreducible k-points) on 4 vCPUs (AMD EPYC), summing to 50 s.", "BoltzTraP2, band interpolation and Boltzmann transport (16 atoms, 14 bands, 6,864 irreducible k-points): 2.1 min on 32 vCPUs (Intel Xeon).", "Together these used 63 vCPU-hours."]}}